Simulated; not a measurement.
{"formula": "Sr3Pd2Ag7", "space_group": "R-3m", "property": "relaxed structure and formation energy", "method": {"name": "r²SCAN", "program": "dft", "known_error": "On alloys and other crystals with few anions or none in our tests, it missed measured formation enthalpies by 0.05 eV per atom and volumes by 1.5% on average. Its competing phases and elements may have used any of our builds. Put on one zero, their energies agreed within 0.13 meV per atom in nine of ten, but about one magnetic run in fifty ended in another state."}, "notes": ["A learned potential took the relaxation's first steps, and DFT finished it. No distortion of lower symmetry was looked for, except any that an order of spins or orbitals brings, so the crystal may be unstable against one.", "The hull is built from a list of measured and predicted phases of these elements, in the same method. Most of those were relaxed by a learned potential and then loosely by DFT, which in a few left the potential's cell as it was.", "In our tests the cohesive energies of 22 transition metals missed by 0.4 eV per atom on average, and a compound carries its elements' errors in proportion.", "The states at the Fermi level are averaged over about 0.1 eV.", "A label such as Sr1 counts that element's sites, in the structure's order.", "The formation energy is relative to fcc Sr (ferromagnetic in r²SCAN, unlike the real metal; the moments lower that metal by about 8 meV per Sr atom), fcc Pd (ferromagnetic in r²SCAN, unlike the real metal; the moments lower that metal by about 10 meV per Pd atom) and fcc Ag.", "Our list of phases has no other structure of this formula, so none was compared."], "structure": {"cell": {"a": 5.69, "c": 28.12}, "sites": [["Sr", "3a", 0, 0, 0], ["Sr", "6c", 0, 0, 0.1394], ["Pd", "6c", 0, 0, 0.3329], ["Ag", "3b", 0, 0, 0.5], ["Ag", "18h", 0.1663, 0.8337, 0.2529]], "relaxed_in": "r²SCAN", "before_relaxation": {"source": "a calculated one from the Alexandria database", "space_group": "R-3m", "cell": {"a": 5.715, "c": 28.758}, "sites": [["Sr", "3a", 0, 0, 0], ["Sr", "6c", 0, 0, 0.1391], ["Pd", "6c", 0, 0, 0.3329], ["Ag", "3b", 0, 0, 0.5], ["Ag", "18h", 0.1662, 0.8338, 0.2529]]}}, "values": {"formation_energy_eV_per_atom": -0.273, "energy_above_hull_meV_per_atom": 55, "cohesive_energy_eV_per_atom": 3.08, "band_gap_eV": 0.0, "states_at_fermi_level_per_eV_per_atom": 0.44, "unenhanced_sommerfeld_coefficient_mJ_per_K2_per_mol_of_atoms": 1.03, "density_g_per_cm3": 7.78, "volume_Å3_per_atom": 21.9, "magnetic_order": "none", "dimensions_of_bonding": 3, "is_polar": false, "nearest_neighbours_Å": {"Pd–Ag": 2.78, "Ag–Ag": 2.84, "Sr–Pd": 3.28, "Sr–Ag": 3.29}, "neighbours": {"Sr1": "6 Pd at 3.28 Å, 12 Ag at 3.64 Å and 2 Sr at 3.92 Å", "Sr2": "12 Ag (6 at 3.29, 3 at 3.37 and 3 at 3.59 Å) and 4 Sr (3 at 3.62 and 1 at 3.92 Å)", "Pd": "6 Ag (3 at 2.78 and 3 at 2.81 Å), 3 Sr at 3.28 Å and 3 Pd at 3.29 Å", "Ag1": "6 Ag at 2.93 Å and 6 Sr at 3.37 Å [icosahedron]", "Ag2": "2 Pd at 2.78 and 2.81 Å, 5 Ag (2 at 2.84, 2 at 2.85 and 1 at 2.93 Å) and 5 Sr (2 at 3.29, 1 at 3.59 and 2 at 3.64 Å) [icosahedron]"}, "lowest_mixture_of_other_formulas": [{"formula": "SrPdAg4", "space_group": "P-6m2", "share_of_atoms": 0.5, "formation_energy_eV_per_atom": -0.274, "structure_is_by_analogy": true}, {"formula": "SrAg2", "space_group": "Imma", "share_of_atoms": 0.375, "formation_energy_eV_per_atom": -0.287, "structure_is_from": "the Materials Project"}, {"formula": "SrPd2", "space_group": "Fd-3m", "share_of_atoms": 0.125, "formation_energy_eV_per_atom": -0.661, "structure_is_from": "the Materials Project"}], "energy_above_that_mixture_meV_per_atom": 55}, "notes_on_the_results": {"notes": ["No lower state came from starting with parallel spins."]}, "run_times": {"relaxation_and_ground_state": ["The learned potential PET-MAD, first guess at the structure, which DFT may not use (12 atoms): 15 s on 4 vCPUs (AMD EPYC).", "r²SCAN single point, 5 runs (12 atoms): from 13 s (32 k-points, spin-polarised) to 61 s (392 k-points) on 4 vCPUs (Intel Xeon), summing to 2.3 min.", "r²SCAN relaxation, 2 runs (12 atoms): 9 s (196 k-points, 5 steps) and 13 s (392 k-points, 4 steps) on 16 vCPUs (AMD EPYC).", "r²SCAN single point with band energies (12 atoms, 196 k-points, bands at 98 k-points): 11 s on 16 vCPUs (AMD EPYC).", "Together these used 19 vCPU-minutes."]}}